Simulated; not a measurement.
{"formula": "Mg3Ir3Si8", "space_group": "F-43m", "property": "electric field gradients and quadrupole couplings", "method": {"name": "r²SCAN", "program": "dft", "known_error": "These runs use's own PAW data, which differ from the ground state's."}, "notes": ["The gradients are for atoms at rest. Vzz is the tensor's principal value of largest size. A coupling is the size of eQVzz/h, for the isotope's tabulated quadrupole moment Q (Stone, IAEA, INDC(NDS)-0833, 2021). A site's number counts its element's sites in the structure's order.", "Spin–orbit coupling is left out, which can move the gradients at and beside Ir. In our tests it moved some heavy elements' by next to nothing, and Bi's in Bi₂Se₃ by over half."], "caution": "Some of these results are doubtful; see the notes after them.", "values": {"sites": {"Mg1": {"Vzz_1e21_V_per_m2": 0.0}, "Mg2": {"Vzz_1e21_V_per_m2": 0.0}, "Mg3": {"Vzz_1e21_V_per_m2": 0.59, "asymmetry": 0.0, "isotope": "25Mg", "quadrupole_coupling_size_MHz": 2.86, "highest_NQR_line_MHz": 0.858}, "Ir": {"Vzz_1e21_V_per_m2": 5.69, "asymmetry": 0.79, "Vzz_axis": "along ⟨110⟩", "isotope": "191Ir", "quadrupole_coupling_size_MHz": 112, "highest_NQR_line_MHz": 61.7}, "Si1": {"Vzz_1e21_V_per_m2": 4.95, "asymmetry": 0.0}, "Si2": {"Vzz_1e21_V_per_m2": 4.22, "asymmetry": 0.27}}}, "structure": {"cell": {"a": 12.202}, "sites": [["Mg", "4a", 0, 0, 0], ["Mg", "4c", 0.25, 0.25, 0.25], ["Mg", "16e", 0.6495, 0.6495, 0.6495], ["Ir", "24f", 0.2552, 0, 0], ["Si", "16e", 0.4265, 0.4265, 0.4265], ["Si", "48h", 0.18, 0.18, 0.0302]], "relaxed_in": "r²SCAN", "starting_structure": "a calculated one from the Materials Project"}, "ground_state": {"method": "r²SCAN", "program": "dft", "energy_above_hull_meV_per_atom": 3, "magnetic_order": "none"}, "notes_on_the_results": {"notes": ["At Ir, a coarser mesh of k-points changes the gradient by 15%.", "By Löwdin's projections in the DFT code, Ir's d orbitals hold 8.22 electrons, and dxy + dx²−y² − (dxz + dyz)/2 − dz² is −0.15, with z along the axis of Vzz. These counts move charge from anions to cations, so they compare only between sites with like neighbours, and to about 0.03 electron. A positive imbalance makes Vzz more positive, but uneven p orbitals, which aren't counted, often outweigh it.", "The gradient at Ir is less sure than the known error says.", "At Mg3, Si1 and Si2, a coarser mesh of k-points may change the gradient by up to a quarter, or by 0.04 × 10²¹ V/m² where it is small.", "The remaining notes are on the crystal's structure and ground state.", "The ground state's Fermi level lies about 0.4 eV below a gap of about 0.5 eV, with 2 holes between them for every 28 atoms."]}, "run_times": {"this_property": ["r²SCAN single point with electric field gradients (28 atoms, 6×6×6 k-mesh): 68 s on 4 vCPUs (Intel Xeon).", "r²SCAN single point with electric field gradients on a coarser k-mesh as a check (28 atoms, 5×5×5 k-mesh): 16 s on 4 vCPUs (Intel Xeon).", "r²SCAN single point (28 atoms, 6×6×6 k-mesh): 21 s on 16 vCPUs (AMD EPYC).", "Together these used 11 vCPU-minutes."]}}